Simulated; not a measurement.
{"material": "amorphous SiO₂/largely crystalline HfO₂ with an oxide layer of 75% Th and 25% Sr", "family": "dipole layers between amorphous silica and largely crystalline hafnia", "design": {"dopant": "Sr", "codopant": "Th", "share": 75}, "added_cations_1e14_per_cm2": {"Sr": 1.81, "Th": 5.44}, "method": "Learned potentials made this structure. NEP89 quenched the two films, and PET-MAD relaxed them, and then, with every mass set to 25 u, melted the middle of the stack at 5000 K, held it at 3200 K for 4.5 ps, cooled it to 1400 K in 9 ps and then to 100 K, and relaxed it. r²SCAN at 500 eV (PAW, Γ point, dipole correction) then relaxed it for up to 12 steps, towards 0.12 eV/Å. Atoms tagged 0 stayed where the potentials put them, and those tagged 2 moved as one body. The undoped stacks' and crystalline oxides' values were calculated beforehand in the DFT code, with the same PAW files. A threshold shift is the vacuum step of a blank, which is the same stack with a layer of HfO₂, less this stack's.", "check_against_measurements": "This method missed its check: for six elements, differences between mean shifts were 0.32 V off, where 0.25 was allowed and predicting no change gives 0.44. That supports a large change's direction, and not its size. The other quantities are unchecked. Measured with Sr alone, in other stacks: the most negative of five caps of unknown dose (Kirsch et al., Applied Physics Letters, 2008), whose shifts were 0.25 to 0.6 V in size (Sivasubramani et al., VLSI Symposium 2007). No measured shift was compared for Th.", "limits": "There is no silicon channel, gate metal or fixed charge, and the layer was put at the interface by hand. The potentials have no explicit long-range electrostatics. PET-MAD's energies favour large dipoles more than r²SCAN's do, so it probably exaggerates differences between layers. The slab's free faces can set its gap. The melt's height is fixed by an assumed volume for each oxide, which the added thickness mostly repeats.", "note": "This is one small glass. Its step scatters from glass to glass by 0.6 to 1.2 V, depending on the layer, so only the mean of many is a prediction. A state's shares are as the DFT code divides it among the atoms, and another division would give other shares.", "zero_of_the_shifts": "The blank only adds HfO₂ to HfO₂, which should shift nothing, yet its vacuum step lies 0.26 ± 0.05 V from that of the stack with no layer, for an unknown cause. So the zero of these shifts is unsure by about that much, and those from the blank were mostly more negative than the measured ones.", "threshold_shift_of_all_cells_V": {"mean": -0.555, "standard_error": 0.072, "cells": 128, "mean_from_the_stack_with_no_layer": -0.291}, "r2SCAN": {"vacuum_step_hafnia_less_silica_eV": -2.226, "slab_gap_eV": 3.543, "highest_filled_state_shares": {"Si": 0.04, "O": 0.94, "Hf": 0.0, "Th": 0.0, "Sr": 0.02}, "lowest_empty_state_shares": {"Si": 0.0, "O": 0.4, "Hf": 0.59, "Th": 0.01, "Sr": 0.0}, "threshold_shift_V": 0.204, "largest_force_left_eV_per_angstrom": 0.046, "dopants": {"Sr": {"effective_coordination_number": 4.21, "oxygen_bond_angstrom": 2.495, "share_of_its_oxygens_on_Si": 0.78, "share_of_its_oxygens_on_Hf": 0.33}, "Th": {"effective_coordination_number": 6.01, "oxygen_bond_angstrom": 2.357, "share_of_its_oxygens_on_Si": 0.31, "share_of_its_oxygens_on_Hf": 0.76}}, "Si_O_Si_bridges": 40, "oxygens_on_one_Si": 16, "O_O_bonds": 0}, "structure_from_the_learned_potentials": {"cell_angstrom": [10.5, 10.5, 30.0], "elements": "Si O Si O Si O Si Si O O O Si O Si O O O Si O O O O Si O Si O O O O Si O O O O O O Si Si Si Si Si O O O O O Si O O O O O O O O O Si O O O Si Si O O O Si O Si O O Si Si O O Hf Hf O O Hf O Hf O O O O Hf Hf O Hf O Hf O O Hf O O O O O Hf O Hf O O O O Hf O O O O Hf O O Hf O O Hf Hf O O Hf O Hf Hf O Hf O O O Hf O O O Hf O O O O O O Hf Hf O Th O O O O Sr O O Sr O Th O O O O Th Th Th Th O O O", "tags": "0101000011111101111111011001100100101110100001111000001000010100110100101212211221211221122211122111212111112212111122111222121212212212221212221111111111111111111111", "positions_angstrom": [[3.743, 9.258, 7.514], [6.946, 0.059, 12.301], [0.996, 9.025, 6.672], [7.556, 7.074, 11.357], [5.669, 6.847, 7.68], [3.729, 0.395, 7.727], [1.188, 6.043, 6.353], [9.689, 3.949, 6.122], [9.032, 9.061, 12.98], [3.386, 9.59, 13.546], [1.217, 3.882, 17.049], [8.715, 1.208, 9.562], [1.281, 7.653, 10.599], [1.56, 3.874, 11.039], [6.398, 7.084, 9.105], [6.68, 6.922, 16.878], [9.589, 2.917, 14.851], [8.356, 8.412, 14.381], [0.398, 4.646, 10.143], [9.571, 7.781, 15.234], [3.784, 10.427, 18.382], [1.86, 1.035, 12.989], [3.985, 4.706, 6.474], [1.85, 1.03, 20.344], [8.587, 2.387, 13.739], [5.349, 4.508, 5.548], [6.988, 3.467, 7.382], [8.959, 10.452, 10.58], [3.658, 1.388, 11.015], [10.188, 5.199, 8.787], [9.614, 4.097, 7.749], [7.285, 1.861, 14.621], [8.946, 6.193, 9.072], [3.477, 3.138, 6.713], [4.416, 8.629, 15.706], [4.702, 2.614, 8.794], [7.3, 3.398, 11.142], [6.552, 6.91, 12.671], [4.316, 2.739, 10.368], [4.295, 1.884, 7.41], [0.416, 2.982, 18.088], [2.595, 9.152, 6.365], [4.532, 5.652, 7.725], [8.241, 4.316, 5.416], [0.747, 9.041, 8.283], [5.754, 2.906, 11.128], [2.331, 0.082, 14.258], [1.392, 4.471, 12.518], [1.056, 9.955, 14.983], [8.18, 1.117, 6.378], [0.695, 7.567, 6.006], [9.844, 1.242, 8.387], [0.072, 10.287, 6.184], [0.232, 5.026, 5.535], [1.706, 10.206, 10.529], [2.716, 5.594, 5.949], [6.854, 4.629, 6.231], [5.634, 1.477, 6.598], [7.288, 1.22, 8.789], [8.508, 2.529, 10.496], [9.772, 1.103, 6.736], [8.532, 10.403, 12.158], [5.046, 8.304, 7.177], [3.22, 8.6, 8.907], [7.248, 4.772, 10.325], [7.551, 6.295, 9.922], [6.85, 6.189, 6.74], [1.717, 8.806, 9.617], [0.929, 5.877, 7.964], [10.278, 2.436, 5.938], [2.095, 1.024, 11.332], [7.044, 1.832, 7.293], [7.203, 1.839, 20.456], [3.097, 3.079, 22.571], [5.6, 3.103, 19.87], [1.848, 6.571, 24.158], [5.952, 4.825, 24.581], [1.479, 6.716, 17.132], [3.396, 10.101, 20.321], [0.702, 4.822, 24.584], [1.849, 3.073, 24.157], [4.348, 1.515, 20.897], [8.347, 3.072, 22.572], [7.331, 4.318, 19.884], [2.482, 5.732, 19.575], [9.76, 8.321, 23.053], [7.099, 3.073, 24.158], [6.434, 6.853, 19.787], [2.532, 2.866, 20.522], [0.704, 8.322, 24.578], [4.511, 8.325, 23.053], [5.626, 10.075, 22.768], [0.713, 3.347, 19.681], [7.151, 5.378, 17.877], [3.522, 2.906, 18.822], [0.704, 1.324, 24.58], [8.346, 6.576, 22.571], [9.691, 1.185, 20.85], [8.773, 0.156, 18.652], [4.409, 6.478, 20.096], [3.145, 4.827, 24.53], [8.218, 6.524, 20.499], [0.374, 6.57, 22.768], [7.171, 3.974, 16.436], [1.625, 9.058, 20.01], [3.044, 0.988, 15.425], [7.835, 10.417, 20.422], [9.22, 8.304, 20.718], [0.377, 3.074, 22.767], [3.095, 10.072, 22.57], [4.457, 4.542, 20.957], [9.761, 4.821, 23.054], [4.103, 7.3, 18.296], [4.249, 8.33, 20.937], [0.311, 0.028, 19.175], [1.174, 2.286, 10.89], [8.396, 1.327, 24.529], [1.848, 10.072, 24.155], [4.109, 1.549, 17.137], [4.809, 2.224, 13.726], [5.945, 2.206, 18.121], [9.762, 1.324, 23.054], [5.953, 1.323, 24.583], [7.097, 6.574, 24.156], [8.942, 3.115, 20.377], [3.146, 8.323, 24.528], [0.808, 8.228, 15.906], [3.145, 1.325, 24.523], [5.248, 4.887, 18.526], [8.393, 4.824, 24.526], [4.511, 4.825, 23.054], [9.576, 4.95, 21.001], [8.396, 8.324, 24.53], [8.345, 10.075, 22.572], [3.843, 7.549, 14.232], [5.625, 3.074, 22.769], [3.096, 6.574, 22.571], [5.954, 8.326, 24.58], [0.33, 8.974, 17.819], [0.372, 10.072, 22.768], [0.741, 1.409, 17.817], [4.513, 1.323, 23.052], [7.099, 10.074, 24.159], [5.625, 6.576, 22.766], [5.538, 0.128, 13.981], [8.986, 6.23, 18.665], [9.241, 1.182, 12.89], [7.797, 3.486, 12.74], [9.245, 3.065, 18.242], [0.274, 6.757, 12.408], [5.702, 0.557, 16.354], [6.28, 9.7, 19.568], [1.463, 3.116, 14.558], [4.093, 3.352, 16.174], [5.667, 4.001, 14.481], [4.148, 5.77, 15.153], [7.415, 9.464, 15.141], [7.628, 7.04, 13.89], [3.158, 3.905, 10.549], [5.681, 8.767, 17.557], [7.752, 1.761, 16.856], [0.736, 7.1, 19.183], [3.275, 5.173, 17.276], [1.854, 7.345, 14.36], [5.804, 5.495, 12.803], [5.41, 8.04, 12.937]]}, "structure_after_r2SCAN": {"cell_angstrom": [10.5, 10.5, 30.0], "elements": "Si O Si O Si O Si Si O O O Si O Si O O O Si O O O O Si O Si O O O O Si O O O O O O Si Si Si Si Si O O O O O Si O O O O O O O O O Si O O O Si Si O O O Si O Si O O Si Si O O Hf Hf O O Hf O Hf O O O O Hf Hf O Hf O Hf O O Hf O O O O O Hf O Hf O O O O Hf O O O O Hf O O Hf O O Hf Hf O O Hf O Hf Hf O Hf O O O Hf O O O Hf O O O O O O Hf Hf O Th O O O O Sr O O Sr O Th O O O O Th Th Th Th O O O", "tags": "0101000011111101111111011001100100101110100001111000001000010100110100101212211221211221122211122111212111112212111122111222121212212212221212221111111111111111111111", "positions_angstrom": [[3.743, 9.258, 7.514], [6.947, 0.042, 12.183], [0.996, 9.025, 6.672], [7.627, 7.074, 11.309], [5.669, 6.847, 7.68], [3.729, 0.395, 7.727], [1.188, 6.043, 6.353], [9.689, 3.949, 6.122], [9.001, 9.02, 12.917], [3.294, 9.593, 13.31], [1.244, 4.039, 16.77], [8.72, 1.187, 9.544], [1.296, 7.644, 10.574], [1.585, 3.884, 10.997], [6.398, 7.084, 9.105], [6.747, 7.003, 16.615], [9.537, 2.772, 14.829], [8.301, 8.379, 14.309], [0.406, 4.681, 10.145], [9.52, 7.762, 15.167], [3.833, 10.501, 18.129], [1.804, 1.085, 12.873], [3.985, 4.706, 6.474], [1.977, 1.223, 20.071], [8.576, 2.354, 13.62], [5.349, 4.508, 5.548], [6.988, 3.467, 7.382], [8.984, 10.409, 10.517], [3.664, 1.378, 10.956], [10.188, 5.199, 8.787], [9.614, 4.097, 7.749], [7.222, 1.853, 14.41], [8.946, 6.193, 9.072], [3.477, 3.138, 6.713], [4.417, 8.658, 15.424], [4.702, 2.614, 8.794], [7.335, 3.403, 11.065], [6.533, 6.933, 12.541], [4.34, 2.741, 10.365], [4.295, 1.884, 7.41], [0.474, 3.118, 17.809], [2.595, 9.152, 6.365], [4.532, 5.652, 7.725], [8.241, 4.316, 5.416], [0.747, 9.041, 8.283], [5.796, 2.897, 11.096], [2.278, 0.079, 14.091], [1.396, 4.452, 12.484], [0.991, 9.978, 14.816], [8.18, 1.117, 6.378], [0.695, 7.567, 6.006], [9.844, 1.242, 8.387], [0.072, 10.287, 6.184], [0.232, 5.026, 5.535], [1.691, 10.214, 10.471], [2.716, 5.594, 5.949], [6.854, 4.629, 6.231], [5.634, 1.477, 6.598], [7.288, 1.22, 8.789], [8.548, 2.524, 10.454], [9.772, 1.103, 6.736], [8.528, 10.361, 12.082], [5.046, 8.304, 7.177], [3.22, 8.6, 8.907], [7.244, 4.763, 10.242], [7.558, 6.293, 9.89], [6.85, 6.189, 6.74], [1.721, 8.805, 9.601], [0.929, 5.877, 7.964], [10.278, 2.436, 5.938], [2.087, 1.044, 11.235], [7.044, 1.832, 7.293], [7.328, 1.983, 20.146], [3.214, 3.228, 22.28], [5.703, 3.229, 19.58], [1.965, 6.72, 23.867], [6.069, 4.974, 24.291], [1.526, 6.795, 16.982], [3.491, 10.254, 20.072], [0.819, 4.97, 24.293], [1.966, 3.222, 23.867], [4.47, 1.675, 20.615], [8.464, 3.221, 22.281], [7.439, 4.46, 19.607], [2.576, 5.752, 19.366], [9.877, 8.47, 22.763], [7.216, 3.222, 23.867], [6.519, 6.979, 19.498], [2.625, 3.087, 20.228], [0.821, 8.47, 24.287], [4.628, 8.474, 22.762], [5.743, 10.224, 22.477], [0.775, 3.482, 19.394], [7.252, 5.47, 17.581], [3.586, 3.036, 18.533], [0.821, 1.472, 24.29], [8.463, 6.725, 22.28], [9.811, 1.331, 20.571], [8.909, 0.297, 18.38], [4.517, 6.61, 19.822], [3.262, 4.976, 24.239], [8.295, 6.653, 20.203], [0.491, 6.718, 22.477], [7.185, 4.047, 16.165], [1.726, 9.222, 19.816], [3.062, 0.937, 15.242], [7.942, 10.559, 20.122], [9.363, 8.414, 20.454], [0.494, 3.222, 22.476], [3.212, 10.221, 22.279], [4.586, 4.67, 20.682], [9.878, 4.97, 22.764], [4.143, 7.403, 18.052], [4.371, 8.472, 20.659], [0.444, 0.187, 18.932], [1.198, 2.313, 10.753], [8.513, 1.476, 24.238], [1.964, 10.22, 23.864], [4.144, 1.625, 16.914], [4.74, 2.235, 13.529], [5.982, 2.295, 17.851], [9.878, 1.473, 22.763], [6.07, 1.472, 24.292], [7.214, 6.723, 23.866], [9.053, 3.266, 20.093], [3.263, 8.472, 24.237], [0.787, 8.245, 15.739], [3.262, 1.474, 24.232], [5.348, 4.989, 18.238], [8.51, 4.973, 24.235], [4.628, 4.974, 22.764], [9.693, 5.106, 20.719], [8.513, 8.473, 24.239], [8.462, 10.224, 22.281], [3.793, 7.575, 13.968], [5.742, 3.223, 22.478], [3.213, 6.723, 22.28], [6.071, 8.475, 24.29], [0.429, 9.078, 17.636], [0.489, 10.221, 22.477], [0.85, 1.555, 17.543], [4.63, 1.472, 22.761], [7.216, 10.223, 23.868], [5.742, 6.724, 22.476], [5.459, 0.147, 13.79], [9.087, 6.376, 18.402], [9.247, 1.15, 12.793], [7.884, 3.534, 12.646], [9.311, 3.204, 17.955], [0.206, 6.726, 12.305], [5.703, 0.597, 16.136], [6.419, 9.842, 19.247], [1.496, 3.084, 14.458], [4.035, 3.398, 15.896], [5.621, 4.019, 14.249], [4.169, 5.831, 14.922], [7.365, 9.452, 15.05], [7.542, 7.024, 13.818], [3.202, 3.923, 10.57], [5.724, 8.86, 17.242], [7.822, 1.837, 16.627], [0.851, 7.236, 19.026], [3.322, 5.272, 17.034], [1.805, 7.362, 14.195], [5.778, 5.52, 12.568], [5.398, 8.079, 12.73]]}, "run_times": ["melt and quench of 2 cells with the learned potential PET-MAD, 64 runs (166 atoms): 2,112 to 5,669 s each on 4 vCPUs (AMD EPYC, Intel Xeon).", "r²SCAN relaxation, 128 runs (166 atoms): 172 to 1,540 s each on 16 vCPUs (AMD EPYC, Intel Xeon).", "HSE06 single point, 4 runs (166 atoms): 456 to 964 s each on 16 vCPUs (AMD EPYC, Intel Xeon)."]}